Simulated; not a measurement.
{"material": "amorphous Ti₁₈Si₉Te₇₃ oxide", "family": "optical oxide films and glasses", "design": {"base": "Te", "second": "Ti", "second_percent": 18, "third": "Si", "third_percent": 9, "fourth": null, "fourth_percent": 0}, "nominal_atomic_percent": {"O": 66.67, "Si": 3.0, "Te": 24.33, "Ti": 6.0}, "method": "One cell of this glass, which learned potentials quenched from the melt and DFT then relaxed. One cell's values scatter about the glass's. Springs kept the hot anions from pairing. So fast a quench leaves more disorder than a real glass has, and the composition may really crystallise or unmix. VASP then calculated the cells in r²SCAN+rVV10 at one k-point, without spin. A cell counts as relaxed if no force is over 0.15 eV/Å. A learned potential proposes how the ions follow a strain or a field, and directions in which it slides are pinned. That can leave one cell's modulus a fifth too high. The moduli are Voigt's averages, an upper bound. Neighbours are counted within 1.32 times the cation's usual distance to its three nearest anions, and their means are over the cations. The mean bond length averages each kind of bond's median. The formation energy is from the elements' crystals and molecules, whose runs had their own cutoff and k-meshes, with no correction. The electrons' responses are plain r²SCAN's. The spectrum is of independent electrons on a finer mesh, with the empty bands raised by HSE06's shift. Tauc's line is fitted where α is 30,000 to 200,000 per cm, and no gap is given where it ends well below the cells' lowest transitions. The index is at 633 nm, from ε∞ in a finite field, with that spectrum's dispersion.", "check_against_measurements": {"summary": "Against measurements on dense films and bulk glasses of oxides and oxynitrides, this method's mean error, and its root-mean-square error in a change, were: density 1% low and 5% (45 cases); Young's modulus 18% low and 21% (29 cases); index 1% high and 3% (34 cases); dielectric constant κ 3% low and 37% (76 cases); Tauc gap 13% low and 23% (31 cases, and 1 with no value). Over amorphous materials of all sorts, they were 1% high and 2% for 50 bond lengths, and 1% high and 13% for 53 coordination numbers. No formation energy or thermal conductivity was compared.", "properties": {"density": {"bar": "met", "least_change_taken_as_resolved": "12%"}, "Young's modulus": {"bar": "missed, with an error in a change of 21% (23% among films), against a bar of 11% and 64% for predicting no change", "least_change_taken_as_resolved": "26%"}, "refractive index": {"bar": "missed, with an error in a change of 4.1% among films, against a bar of 3.5% and 19% for predicting no change", "least_change_taken_as_resolved": "7%"}, "dielectric constant κ": {"bar": "missed, with an error in a change of 37% (45% among films), against a bar of 15% and 90% for predicting no change", "least_change_taken_as_resolved": "57%"}, "Tauc gap": {"bar": "missed, with an error in a change of 23%, against a bar of 9% and 39% for predicting no change", "least_change_taken_as_resolved": "26%"}, "mean bond length": {"bar": "missed, with an error in a change of 2.7% among films, against a bar of 2% and 22% for predicting no change", "least_change_taken_as_resolved": "4%"}, "mean coordination number": {"bar": "missed, with an error in a change of 13% (15% among films), against a bar of 10% and 69% for predicting no change", "least_change_taken_as_resolved": "17%"}}}, "atoms_in_the_cell": {"O": 66, "Si": 3, "Te": 24, "Ti": 6}, "density_g_per_cm3": 4.991, "youngs_modulus_gpa": 41.731, "mean_coordination": 4.364, "mean_bond_length_angstrom": 1.917, "formation_energy_ev_per_atom": -1.65, "bulk_modulus_gpa": 29.631, "shear_modulus_gpa": 16.491, "failures": [], "structure_from_the_learned_potential": {"cubic_cell_side_angstrom": 11.243, "positions_angstrom": {"O": [[6.26, 2.227, 2.981], [0.993, 7.165, 7.491], [3.51, 4.406, 9.678], [9.482, 9.665, 0.313], [4.484, 8.774, 8.723], [9.944, 8.136, 5.647], [6.026, 5.181, 5.658], [10.387, 10.465, 9.078], [2.468, 6.869, 9.732], [8.65, 1.621, 8.477], [6.724, 7.608, 7.421], [0.439, 8.128, 1.121], [0.09, 2.471, 5.913], [1.839, 9.331, 8.793], [5.169, 0.599, 1.001], [5.396, 11.006, 9.574], [10.528, 3.959, 9.882], [9.455, 1.737, 3.32], [8.274, 4.025, 1.817], [10.004, 5.672, 4.737], [9.202, 8.141, 8.22], [1.031, 3.693, 3.285], [9.075, 10.447, 6.765], [10.55, 10.643, 4.623], [3.568, 5.129, 4.722], [6.681, 7.448, 1.151], [6.258, 2.33, 6.239], [8.213, 3.763, 4.794], [8.048, 4.043, 7.385], [3.766, 6.68, 7.258], [1.386, 1.281, 0.111], [3.801, 1.733, 10.674], [1.257, 3.952, 0.376], [6.91, 8.784, 3.24], [4.119, 8.537, 2.718], [8.608, 10.585, 2.683], [3.28, 2.611, 1.989], [3.1, 10.311, 10.923], [11.138, 10.933, 1.994], [5.673, 5.244, 8.371], [9.051, 7.128, 0.676], [5.926, 10.069, 6.547], [3.82, 3.713, 6.875], [5.274, 2.531, 8.816], [10.971, 5.882, 2.288], [7.514, 6.266, 3.791], [7.191, 8.507, 9.876], [9.507, 8.216, 3.068], [1.558, 4.118, 7.908], [5.912, 3.448, 0.293], [4.222, 10.855, 4.158], [9.936, 1.039, 10.923], [7.786, 1.114, 1.138], [1.621, 9.711, 3.644], [0.049, 8.0, 9.872], [6.963, 9.923, 0.865], [3.461, 9.6, 6.256], [7.718, 0.589, 4.941], [1.192, 1.052, 3.685], [5.042, 7.959, 5.028], [2.344, 7.541, 4.941], [0.49, 1.932, 9.008], [5.114, 6.671, 10.527], [10.414, 2.649, 1.315], [8.118, 6.085, 9.208], [2.38, 0.814, 6.201]], "Si": [[7.76, 7.579, 8.661], [0.482, 10.839, 3.505], [1.425, 7.762, 8.928]], "Te": [[6.376, 3.845, 2.046], [4.374, 0.054, 5.99], [5.691, 7.346, 3.276], [9.859, 3.575, 2.953], [1.724, 2.23, 5.073], [7.178, 4.406, 9.037], [3.294, 2.901, 8.586], [8.021, 5.62, 5.477], [2.254, 4.205, 1.954], [2.338, 6.083, 6.13], [8.108, 2.186, 6.156], [10.791, 6.496, 0.486], [0.079, 9.622, 11.111], [11.042, 3.409, 8.043], [5.767, 1.464, 10.421], [10.805, 7.233, 4.014], [6.582, 0.132, 2.283], [5.688, 8.468, 11.079], [2.998, 0.759, 0.964], [10.439, 9.207, 7.257], [8.802, 0.155, 9.62], [4.882, 3.773, 5.269], [3.492, 10.391, 9.051], [8.639, 10.141, 4.767]], "Ti": [[3.255, 9.055, 4.234], [9.565, 0.81, 1.663], [5.185, 8.462, 6.851], [8.268, 8.64, 1.653], [4.094, 6.083, 9.177], [0.11, 2.566, 10.871]]}}, "structure_relaxed_by_dft": {"cubic_cell_side_angstrom": 11.431, "positions_angstrom": {"O": [[6.449, 2.128, 2.836], [1.167, 7.62, 7.383], [3.266, 4.589, 9.48], [9.793, 9.693, 0.243], [4.578, 9.211, 8.746], [9.745, 8.196, 6.028], [5.94, 4.992, 5.448], [10.629, 10.767, 9.233], [2.484, 7.142, 9.648], [9.27, 1.765, 9.017], [6.762, 7.956, 7.486], [0.305, 7.857, 0.937], [11.216, 1.542, 6.806], [1.911, 9.69, 8.963], [5.517, 0.44, 0.815], [5.452, 0.182, 9.33], [10.655, 3.839, 10.223], [10.017, 1.766, 3.416], [8.519, 3.955, 1.857], [10.009, 5.702, 4.979], [9.006, 8.793, 8.625], [1.075, 3.66, 3.129], [9.184, 10.812, 6.836], [10.804, 10.473, 4.754], [3.397, 5.173, 4.673], [6.565, 7.432, 1.317], [6.081, 2.014, 6.043], [8.283, 3.576, 4.987], [7.763, 3.944, 7.464], [3.91, 6.989, 7.331], [1.643, 1.359, 0.238], [4.091, 1.944, 10.87], [1.426, 4.058, 0.332], [7.126, 8.713, 3.365], [4.329, 8.636, 2.751], [8.938, 10.65, 2.782], [3.489, 2.813, 1.98], [3.345, 10.701, 10.998], [0.074, 11.173, 2.233], [5.777, 5.65, 8.683], [8.978, 7.186, 0.812], [6.041, 10.404, 6.51], [4.006, 4.126, 7.066], [5.783, 2.977, 9.032], [10.917, 5.532, 1.967], [7.627, 6.1, 3.805], [7.076, 8.175, 10.138], [9.719, 8.184, 3.238], [1.271, 3.974, 7.715], [6.25, 3.517, 0.288], [4.487, 10.994, 4.141], [10.491, 0.868, 11.341], [8.197, 0.98, 1.143], [1.812, 9.886, 3.688], [0.06, 8.215, 9.782], [7.264, 9.89, 0.959], [3.548, 9.855, 6.226], [8.068, 0.715, 4.801], [1.265, 0.851, 4.402], [5.16, 8.158, 5.115], [2.491, 7.709, 4.926], [0.683, 2.026, 9.349], [4.787, 6.781, 10.903], [10.68, 2.718, 1.335], [8.365, 6.218, 8.804], [2.561, 2.064, 6.307]], "Si": [[7.783, 7.714, 8.736], [0.596, 10.943, 3.75], [1.496, 8.129, 8.895]], "Te": [[6.631, 3.83, 2.07], [4.6, 0.074, 5.947], [5.768, 7.395, 3.361], [10.242, 3.742, 2.885], [0.868, 2.339, 5.513], [7.185, 4.533, 9.172], [2.875, 3.108, 8.283], [7.913, 5.465, 5.531], [2.369, 4.322, 1.955], [2.419, 6.432, 6.261], [7.924, 2.105, 6.259], [10.586, 6.38, 0.338], [0.169, 9.486, 11.302], [10.794, 3.061, 8.448], [5.991, 1.672, 10.427], [10.719, 7.404, 4.598], [6.823, 0.136, 2.163], [5.673, 8.409, 11.37], [3.348, 0.896, 0.893], [10.373, 9.578, 7.589], [9.198, 0.219, 10.136], [4.533, 3.782, 5.251], [3.581, 10.799, 9.112], [8.817, 10.385, 4.804]], "Ti": [[3.436, 9.245, 4.261], [9.977, 0.791, 1.895], [5.216, 8.696, 6.93], [8.369, 8.678, 1.849], [4.055, 6.19, 9.301], [0.358, 2.613, 11.207]]}}, "run_times": ["melt and quench on the learned potential PET-MAD-S 1.6 (with VASP's single points, to correct its pressure), 6 runs (99 to 102 atoms): 4,023 to 10,634 s each on 4 vCPUs (AMD EPYC, Intel Xeon).", "r²SCAN+rVV10 relaxation in VASP, 6 runs (99 to 102 atoms): 638 to 6,025 s each on 16 vCPUs (AMD EPYC, Intel Xeon).", "r²SCAN response to a field in VASP, 4 runs (99 to 102 atoms): 1,333 to 1,956 s each on 16 vCPUs (AMD EPYC, Intel Xeon).", "r²SCAN+rVV10 force constants in VASP, 4 runs (99 to 102 atoms): 480 to 849 s each on 16 vCPUs (AMD EPYC, Intel Xeon).", "r²SCAN+rVV10 elastic constants in VASP, 6 runs (99 to 102 atoms): 716 to 1,315 s each on 16 vCPUs (AMD EPYC, Intel Xeon).", "HSE06 levels in VASP, 4 runs (99 to 102 atoms): 132 to 246 s each on 16 vCPUs (AMD EPYC, Intel Xeon).", "r²SCAN optical spectrum in VASP, 4 runs (99 to 102 atoms): 394 to 888 s each on 16 vCPUs (AMD EPYC, Intel Xeon)."]}